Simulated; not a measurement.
{"formula": "Pm6US12", "space_group": "R-3", "property": "band gap", "method": {"name": "HSE06, without phonons or spin–orbit coupling, but for the values that name the coupling", "program": "our DFT code", "known_error": "In our three tests on gaps that end in an empty f level, HSE06 without spin–orbit coupling lay 0 to 1.1 eV above the measured optical gap."}, "notes": ["HSE06's band edges were sought on its k-mesh, at points where the ground state's bands lie at or near their edges, and where its own levels pointed to a narrower gap. So a place that symmetry doesn't fix is usually taken from those bands, and is only rough.", "Real 4f levels can lie within the gap, and absorb light below it.", "Coordinates of k are in the reciprocal axes of the conventional cell.", "The remaining notes are on the crystal's structure and ground state.", "Pm is calculated as trivalent, with its 4f electrons held in the core, so their moment and levels are left out. Its PAW file is pslibrary's, regenerated with an added f projector that was set by agreement with VASP.", "The ground state's values with spin–orbit coupling are our DFT code's without it, plus the changes that VASP finds in r²SCAN, since our DFT code can't add it with our PAW files that hold 4f electrons in the core."], "caution": "The crystal's structure or ground state is in some doubt; see the notes after the results.", "values": {"band_gap_eV": 2.02, "gap_type": "indirect, but nearly direct", "valence_top_at": "near k = (0.05, 0.34, 0.27)", "conduction_bottom_at": "zone-boundary point k = (0, 1, 0.5)", "least_direct_gap_eV": 2.04, "least_direct_gap_at": "near k = (0.05, 0.34, 0.27)", "band_gap_with_spin_orbit_eV": 1.84, "least_direct_gap_with_spin_orbit_eV": 1.86}, "structure": {"cell": {"a": 12.097, "c": 11.504}, "sites": [["Pm", "18f", 0.0455, 0.2679, 0.6343], ["U", "3a", 0, 0, 0], ["S", "18f", 0.0318, 0.218, 0.3947], ["S", "18f", 0.0524, 0.1976, 0.8805]], "relaxed_in": "r²SCAN+rVV10", "starting_structure": "a calculated one from the Alexandria database"}, "ground_state": {"method": "r²SCAN+rVV10", "program": "our DFT code", "energy_above_hull_meV_per_atom": 76, "band_gap_eV": 0.86, "band_gap_with_spin_orbit_eV": 0.68, "magnetic_order_without_4f_moments": "none"}, "notes_on_the_results": {"notes": ["The gap with spin–orbit coupling is HSE06's, less the 0.18 eV that the coupling takes from the gap in VASP's r²SCAN on this structure. That is only an estimate, and may be too wide, since VASP's band edges weren't searched for. The least direct gap with it is estimated in the same way. The coupling can't be added in our DFT code, since our PAW files with 4f electrons in the core are only scalar-relativistic.", "The remaining notes are on the crystal's structure and ground state.", "The ground state's band edges weren't searched for again with spin–orbit coupling, so its gap with that may be too wide."]}, "run_times": {"this_property": ["Our DFT code, HSE06 single point with band energies (19 atoms, 54 k-points, bands at 3 k-points): 2.9 min on 32 vCPUs (AMD EPYC)."]}}